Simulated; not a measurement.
{"formula": "CrCoP2", "space_group": "P2_1/m", "property": "relaxed structure and formation energy", "method": {"name": "r²SCAN", "program": "dft", "known_error": "On magnetic metals in our tests, it missed measured formation enthalpies by 0.08 eV per atom and volumes by 2% on average. Its competing phases and elements may have used any of our builds. Put on one zero, their energies agreed within 0.13 meV per atom in nine of ten, but about one magnetic run in fifty ended in another state."}, "notes": ["A learned potential took the relaxation's first steps, and DFT finished it. No distortion of lower symmetry was looked for, except any that an order of spins or orbitals brings, so the crystal may be unstable against one.", "The hull is built from a list of measured and predicted phases of these elements, in the same method. Most of those were relaxed by a learned potential and then loosely by DFT, which in a few left the potential's cell as it was.", "In our tests the cohesive energies of 22 transition metals missed by 0.4 eV per atom on average, and a compound carries its elements' errors in proportion.", "The states at the Fermi level are averaged over about 0.1 eV.", "A label such as P1 counts that element's sites, in the structure's order.", "r²SCAN puts the magnetic metals Cr, Fe and Co too low in energy beside many of their compounds, so one that has been made can seem unstable, most of all where that element is among its competing phases. In our tests, the formation energies of CoSb, Co₂P, Zr₂Co, HfCo₂, FeGe, FeSi and Cr₃Si lay about 0.1 to 0.2 eV per atom above measured ones, but those of Pt's alloys with Cr or Fe (CrPt₃, FePt, FePt₃ and Fe₃Pt) lay about as far below.", "r²SCAN can give a metal moments that are too large, or that the real one lacks, and can choose the wrong order."], "structure": {"cell": {"a": 5.099, "b": 3.435, "c": 5.904, "beta": 89.89}, "sites": [["Cr", "2e", 0.002, 0.25, 0.219], ["Co", "2e", 0.5046, 0.25, 0.2636], ["P", "2e", 0.2489, 0.25, 0.5827], ["P", "2e", 0.6944, 0.25, 0.9144]], "relaxed_in": "r²SCAN", "before_relaxation": {"source": "a calculated one from the Open Quantum Materials Database", "space_group": "P2_1/m", "cell": {"a": 5.203, "b": 3.102, "c": 5.826, "beta": 90.4}, "sites": [["Cr", "2e", 0.0065, 0.25, 0.1921], ["Co", "2e", 0.5064, 0.25, 0.2951], ["P", "2e", 0.1895, 0.25, 0.564], ["P", "2e", 0.6878, 0.25, 0.9253]]}}, "values": {"formation_energy_eV_per_atom": -0.487, "energy_above_hull_meV_per_atom": 58, "cohesive_energy_eV_per_atom": 4.23, "band_gap_eV": 0.0, "states_at_fermi_level_per_eV_per_atom": 0.54, "unenhanced_sommerfeld_coefficient_mJ_per_K2_per_mol_of_atoms": 1.27, "density_g_per_cm3": 5.55, "volume_Å3_per_atom": 12.93, "magnetic_order": "antiferromagnetic", "kind_of_order_is_decided_in_this_method": true, "net_moment_μB_per_formula_unit": 0.0, "dimensions_of_bonding": 3, "is_polar": false, "nearest_neighbours_Å": {"Co–P": 2.26, "Cr–P": 2.39}, "neighbours": {"Cr": "6 P (1 at 2.39, 4 at 2.44 and 1 at 2.49 Å) and 2 Co at 2.55 and 2.58 Å [CrP₆ octahedron, angles 81 to 100°]", "Co": "6 P at 2.26 to 2.31 Å and 2 Cr at 2.55 and 2.58 Å [CoP₆ octahedron, angles 77 to 99°]", "P1": "3 Co (1 at 2.29 and 2 at 2.31 Å) and 3 Cr (2 at 2.44 and 1 at 2.49 Å)", "P2": "3 Co (2 at 2.26 and 1 at 2.28 Å) and 3 Cr (1 at 2.39 and 2 at 2.44 Å)"}, "shortest_distances_of_other_pairs_Å": {"Cr–Cr": 3.1, "Co–Co": 3.28}, "lowest_mixture_of_other_formulas": [{"formula": "CoP2", "space_group": "P2_1/c", "share_of_atoms": 0.375, "formation_energy_eV_per_atom": -0.519, "structure_is_from": "the Materials Project"}, {"formula": "CrCoP", "space_group": "Pnma", "share_of_atoms": 0.375, "formation_energy_eV_per_atom": -0.555, "structure_is_from": "the Materials Project"}, {"formula": "CrP", "space_group": "Pnma", "share_of_atoms": 0.25, "formation_energy_eV_per_atom": -0.571, "structure_is_from": "the Materials Project"}], "energy_above_that_mixture_meV_per_atom": 58}, "notes_on_the_results": {"notes": ["Through its 6 P, Cr shares faces with 2 Co, edges with 6 Cr, and corners with 12 Co. Through its 6 P, Co shares faces with 2 Cr, edges with 6 Co, and corners with 12 Cr.", "The formation energy is relative to antiferromagnetic bcc Cr, ferromagnetic fcc Co (lower in r²SCAN than its usual form) and black P (measured enthalpies usually start from red P or else from white P, which lies higher).", "Another structure of this formula, one built by analogy with a form of MnCoP₂, in space group Pmc2_1, lies 25 meV per atom below the crystal. That structure has a formation energy of −0.512 eV per atom and 12.0 Å³ per atom, and is listed with 8 atoms in its primitive cell. On its own mesh of k-points, that structure's gap is zero in r²SCAN (a full calculation may find another magnetic order, and a gap that differs by about 1 eV)."]}, "run_times": {"relaxation_and_ground_state": ["The learned potential PET-OMat, first guess at the structure, which DFT may not use (8 atoms): 9 s on 4 vCPUs (AMD EPYC).", "r²SCAN single point, 18 runs (8 atoms): from 9 s (96 k-points, spin-polarised) to 34 s (288 k-points, spin-polarised, light settings) on 4 vCPUs, summing to 5.3 min.", "r²SCAN single point, 31 runs (spin-polarised): from 8 s (8 atoms, 360 k-points, light settings) to 61 s (16 atoms, 504 k-points) on 16 vCPUs, summing to 9.0 min.", "r²SCAN relaxation, 9 runs: from 12 s (8 atoms, 384 k-points, 7 steps) to 85 s (16 atoms, 192 k-points, spin-polarised, 12 steps) on 16 vCPUs, summing to 5.0 min.", "r²SCAN single point with band energies (16 atoms, 420 k-points, bands at 292 k-points, spin-polarised): 25 s on 16 vCPUs (AMD EPYC).", "Together these used 4.2 vCPU-hours."]}}